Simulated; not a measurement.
{"formula": "Fr2NaDyBr6", "space_group": "Fm-3m", "property": "relaxed structure and formation energy", "method": {"name": "r²SCAN+rVV10", "program": "our DFT code", "known_error": "On compounds with a large volume per atom in our tests, it missed measured formation enthalpies by 0.06 eV per atom and volumes by 1.7% on average."}, "notes": ["DFT took every step of the relaxation. No distortion of lower symmetry was looked for, except any that an order of spins or orbitals brings, so the crystal may be unstable against one.", "The values with spin–orbit coupling rest on a further run, with no atom moved. All the others leave it out.", "The hull is built from a list of measured and predicted phases of these elements, in the same method. Most of those were relaxed by a learned potential and then loosely by DFT, which in a few left the potential's cell as it was.", "Our list of phases has no other structure of this formula, so none was compared.", "Nearly all the compounds of Fr from which the hull is built are copies of like elements' compounds, so a missing competing phase is likelier than usual.", "Dy is calculated as trivalent, with its 4f electrons held in the core, so their moment and levels are left out. Its PAW file is pslibrary's, regenerated with an added f projector that was set by agreement with VASP.", "Holding 4f in the core leaves false steps in formation energy from one lanthanide to the next. The energy above the hull mostly cancels these steps. A frozen 4f shell overstates the lanthanides' contraction. In our r²SCAN tests against measured cells, insulators' volumes were typically 2% too large with Pr or Nd and 1 to 2% too small with Dy to Tm, against 0.5% too large with Y, La or Lu.", "Francium has no stable isotope, so this crystal is radioactive.", "The gap in r²SCAN+rVV10 is usually too narrow, but the 4f levels that are left out, above all Pr's and Tb's, can really lie inside a wide gap, and make the real one narrower still.", "With spin–orbit coupling a gap in r²SCAN+rVV10 is usually too narrow, so it needn't be nearer the real one than the gap without.", "Its values with spin–orbit coupling are our DFT code's without it, plus the changes that VASP finds in r²SCAN, since our DFT code can't add it with our PAW files that hold 4f electrons in the core."], "values": {"formation_energy_eV_per_atom": -2.091, "energy_above_hull_meV_per_atom": 0, "band_gap_eV": 4.82, "gap_is_direct": true, "least_direct_gap_eV": 4.82, "density_g_per_cm3": 5.18, "volume_Å3_per_atom": 35.6, "magnetic_order_without_4f_moments": "none", "formation_energy_with_spin_orbit_eV_per_atom": -2.083, "band_gap_with_spin_orbit_eV": 4.66, "least_direct_gap_with_spin_orbit_eV": 4.66, "dimensions_of_bonding": 3, "is_polar": false, "nearest_neighbours_Å": {"Dy–Br": 2.77, "Na–Br": 2.86, "Fr–Br": 3.98}, "neighbours": {"Fr": "12 Br at 3.98 Å [FrBr₁₂ cuboctahedron]", "Na": "6 Br at 2.86 Å [NaBr₆ octahedron]", "Dy": "6 Br at 2.77 Å [DyBr₆ octahedron]", "Br": "1 Dy at 2.77 Å, 1 Na at 2.86 Å and 4 Fr at 3.98 Å"}, "lowest_mixture_of_other_formulas": [{"formula": "Fr3Dy2Br9", "space_group": "R-3c", "share_of_atoms": 0.467, "formation_energy_eV_per_atom": -2.153, "structure_is_by_analogy": true}, {"formula": "Fr3DyBr6", "space_group": "C2/c", "share_of_atoms": 0.333, "formation_energy_eV_per_atom": -2.112, "structure_is_by_analogy": true}, {"formula": "NaBr", "space_group": "Fm-3m", "share_of_atoms": 0.2, "formation_energy_eV_per_atom": -1.8, "structure_is_from": "the Materials Project"}], "energy_above_that_mixture_meV_per_atom": -22}, "structure": {"cell": {"a": 11.25}, "sites": [["Fr", "8c", 0.25, 0.25, 0.25], ["Na", "4a", 0, 0, 0], ["Dy", "4b", 0.5, 0.5, 0.5], ["Br", "24e", 0.254, 0, 0]], "relaxed_in": "r²SCAN+rVV10", "before_relaxation": {"source": "a guess, made by putting other elements into another crystal's structure, with its cell estimated from like compounds, by learned potentials and a fit to DFT's volumes", "space_group": "Fm-3m", "cell": {"a": 11.457}, "sites": [["Fr", "8c", 0.25, 0.25, 0.25], ["Na", "4a", 0, 0, 0], ["Dy", "4b", 0.5, 0.5, 0.5], ["Br", "24e", 0.2569, 0, 0]]}}, "notes_on_the_results": {"notes": ["Through its 6 Br, Na shares corners with 6 Dy. Through its 6 Br, Dy shares corners with 6 Na. That count leaves out Fr.", "The formation energy is relative to bcc Fr (a calculated form, as the solid has never been made), bcc Na, hcp Dy (taken without spin, though weak 5d moments would lower that metal by about 20 meV per atom in r²SCAN with 4f frozen) and solid Br₂.", "The relaxed crystal is itself among the listed phases, one built by analogy with a form of Cs₂NaYBr₆.", "No moments survive from a start with parallel spins.", "The band gap is direct, at Γ.", "In VASP's r²SCAN, the gap with spin–orbit coupling is 4.71 eV, against 4.87 eV without it. Its band edges weren't searched for again with spin–orbit coupling, so its gap with that may be too wide."]}, "run_times": {"relaxation_and_ground_state": ["Our DFT code, r²SCAN+rVV10 single point (10 atoms, 3×3×3 k-mesh, spin-polarised): 52 s on 4 vCPUs (Intel Xeon).", "Our DFT code, r²SCAN+rVV10 relaxation (10 atoms, 3×3×3 k-mesh, 6 steps): 99 s on 4 vCPUs (Intel Xeon).", "Our DFT code, r²SCAN+rVV10 relaxation (10 atoms, 5×5×5 k-mesh, 2 steps): 18 s on 16 vCPUs (Intel Xeon).", "Our DFT code, r²SCAN+rVV10 single point with band energies, 2 runs (10 atoms, 3×3×3 k-mesh): 20 s (bands at 2 k-points) and 33 s (bands at 20 k-points) on 4 vCPUs (Intel Xeon)."]}}